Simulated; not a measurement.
{"formula": "BiSbTe3", "space_group": "P2/m", "property": "point defect", "of": {"defect": "Hf on Bi's site"}, "method": {"name": "HSE06 supercell at one k-point, with the atoms relaxed from where r²SCAN+rVV10 left them after a search in PBEsol, and corrected for its size, with r²SCAN+rVV10's changes of energy in a larger supercell of 100 atoms", "program": "VASP 6.6.1, with our DFT code for the band gap and the permittivities, and pydefect 0.10.1 for the correction", "known_error": "Twenty donors' levels were 0.13 eV from measured ones on average, but the eight deeper than 0.1 eV were 0.3 off and the worst 1.2; those tests had no larger supercell and no relaxation in the hybrid. This method failed a later check on impurities in Ge, which was that check's only host with a gap under 1 eV. It missed 9 of 19 measured levels, and we allowed at most a fifth. With each missed one put at a band edge, it was off by 31% of the gap on average, and a guess of mid-gap by 24%. That leaves out 11 more, which it hadn't settled or hadn't been run for."}, "notes": ["Only the nearest neighbours are listed, so longer bonds may be left out.", "A shallow level's depth isn't the hybrid's own, since the model takes its mass and permittivity from the study in r²SCAN.", "Spin–orbit coupling is left out, though it is strong in the 5d shell of Hf, so any level or spin that involves that shell is less sure.", "The remaining notes are on the crystal's structure and ground state.", "The ground state's two gaps alone don't show whether spin–orbit coupling has inverted the bands.", "Without spin–orbit coupling, the gap in r²SCAN+rVV10 of a compound of Pb, Bi or Po can be far wider than the real one, as it is in PbTe and Bi₂Te₃.", "With spin–orbit coupling a gap in r²SCAN+rVV10 is usually too narrow, unless the bands are inverted, so it needn't be nearer the real one than the gap without."], "caution": "Some of these results are doubtful; see the notes after them.", "values": {"host_band_gap_eV": 0.64, "stable_charges": [1, 0], "further_charges_may_be_stable": true, "transition_levels": [{"charges": "+1/0", "above_valence_band_eV": 0.64, "below_conduction_band_eV": 0.0, "kind": "shallow donor"}]}, "structure": {"cell": {"a": 7.521, "b": 4.338, "c": 10.715, "beta": 103.49}, "sites": [["Bi", "2m", 0.3964, 0, 0.1946], ["Sb", "2n", 0.1015, 0.5, 0.8087], ["Te", "1a", 0, 0, 0], ["Te", "1e", 0.5, 0.5, 0], ["Te", "2m", 0.207, 0, 0.6467], ["Te", "2n", 0.2762, 0.5, 0.3593]], "relaxed_in": "r²SCAN+rVV10", "starting_structure": "an ordered model of a disordered alloy, made by putting other elements into a structure from the Materials Project or the Crystallography Open Database and relaxing it with the learned potential PET-OMat"}, "ground_state": {"method": "r²SCAN+rVV10", "program": "our DFT code", "energy_above_hull_meV_per_atom": 0, "magnetic_order": "none"}, "notes_on_the_results": {"notes": ["Charges from +1 to −1 were calculated, in a supercell of 50 atoms whose images lie 11.5 Å apart. There, at one mean-value k-point, away from Γ, VASP relaxed 16 defect structures with PBEsol, and then, with r²SCAN+rVV10, the best at each charge that the defect held. A relaxation stops, often at its first step in the second functional, once it is predicted to gain under 4 meV more in the first or 8 meV in the second, and that gain is counted. One that runs out of steps may have up to 50 meV left. The size correction (after Kumagai and Oba) uses a static permittivity of 23 to 154 by axis, from our DFT code's perturbation theory with r²SCAN. That functional gives this crystal a direct gap of only 0.49 eV, so the permittivity is a rough one, from a coarse k-mesh that avoids the points of high symmetry.", "VASP then relaxed the perfect cell and two of the defect's structures in HSE06, on the same lattice but without dispersion forces. The perfect cell's atoms moved by up to 0.06 Å, which gained 0.09 eV, and the defect's structures were given the same moves beforehand. The valence-band top is the perfect cell's highest level, moved by r²SCAN's step from its k-point to the true top. The gap of 0.64 eV is HSE06's by our DFT code on r²SCAN's structure, plus the 0.01 eV by which relaxing widened it at the cell's k-point. These values leave out spin–orbit coupling, which narrows the ground state's gap by 0.37 eV.", "With r²SCAN+rVV10, VASP also relaxed the states that are stable or nearly so in a larger supercell, of 100 atoms whose images lie 15.1 Å apart, and corrected them likewise. That changed their energies by +0.15 eV at +1. HSE06 wasn't run in that cell, and its energies at those charges are given the same changes.", "As the Fermi level rises through the gap, the defect's charge goes from +1 to 0. (+1/0) is shallow: no deeper state of its electron was found, and a hydrogen-like model with a calculated band mass of 0.17 free-electron masses binds it by under 0.01 eV. No negative state was found to be stable in the gap.", "Counting from the valence-band top, the study from r²SCAN+rVV10's energies, in HSE06's gap of 0.63 eV on r²SCAN's structure, has (+1/0) shallow, under 0.01 eV from the conduction-band bottom by a hydrogen-like model.", "At a charge of +1, it has 6 Te at 2.90 Å, where Bi had 6 Te at 3.05 to 3.21 Å.", "In HSE06 some of the charge is in a band at a charge of 0, so that state is left out.", "The defect's own relaxation in HSE06 gained 0.02 eV at +1.", "Where Hf has a partly filled d or f shell, its levels are less sure, since its starting structures and spins come from semilocal functionals, and a hybrid too can misplace such a shell. At a charge of −1 the extra electrons spread widely from each of the search's usual starting structures that settled in PBEsol, whose conduction band lies too low. So four distorted starting structures were relaxed again at a k-point where that band lies 0.32 eV higher. None gave a settled structure with those electrons localised in the gap. A DX centre isn't ruled out.", "These further numbers aren't settled. A state at a charge of 0 isn't counted, since some of the charge is in a band. If it is counted, then by HSE06's own states, at +1 and 0, (+1/0) lies 0.04 eV inside the conduction band. The energy of so spread an electron depends on the cell. At its one k-point, the perfect crystal's lowest empty level lies 0.24 eV above the conduction-band bottom, and the electron gains up to 0.08 eV by exchange with itself.", "The functionals r²SCAN+rVV10, HSE06 and DD-RSH-CAM agree that this defect can turn positive (a donor level), and that it is stable at a charge of +1 and 0. A level counts here however deep it is, and needn't dope the crystal. Further charges may be stable in each. The one level that can be compared is (+1/0): r²SCAN+rVV10, HSE06 and DD-RSH-CAM make it shallow by the same hydrogen-like model, and differ by under 1% of the gap. These results aren't independent: each hybrid starts from r²SCAN+rVV10's structures and spins and tries no other charge, and r²SCAN+rVV10 takes HSE06's band edges."]}, "run_times": {"this_property": ["Our DFT code, r²SCAN single point, 2 runs (10 atoms): 9 s (30 k-points) and 19 s (120 k-points) on 4 vCPUs (AMD EPYC).", "Our DFT code, r²SCAN single point with band energies (10 atoms, 72 k-points, bands at 124 k-points): 15 s on 16 vCPUs (AMD EPYC).", "Our DFT code, r²SCAN single point with band energies, 3 runs (10 atoms): from 14 s (70 k-points, bands at 4 k-points) to 20 s (72 k-points, bands at 33 k-points) on 4 vCPUs (AMD EPYC), summing to 49 s.", "Our DFT code, HSE06 single point with band energies (10 atoms, 50 k-points, bands at 7 k-points): 4.8 min on 16 vCPUs (AMD EPYC).", "Our DFT code, r²SCAN DFPT permittivity and Born charges with their ground state (10 atoms, 30 k-points): 2.0 min on 16 vCPUs (AMD EPYC).", "Our DFT code, r²SCAN DFPT Γ-point phonons with their ground state (10 atoms, 30 k-points): 6.3 min on 16 vCPUs (AMD EPYC).", "pydefect, finite-size charge corrections, 17 runs: 2 to 5 s each on 4 vCPUs (AMD EPYC), summing to 59 s.", "Its runs, timed or not, include those on the perfect crystal, and the semilocal search for the defect's structures."]}}